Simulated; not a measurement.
{"formula": "CuInS2", "space_group": "P-4m2", "property": "point defect", "of": {"defect": "Cu on In's site"}, "method": {"name": "HSE06 supercell at one k-point, with the atoms relaxed from where r²SCAN left them after a search in PBEsol, and corrected for its size, with r²SCAN's changes of energy in a larger supercell of 96 atoms", "program": "VASP 6.6.1, with our DFT code for the band gap and the permittivities, our DFT code for the step to the valence-band top and the gap's change on relaxing, and pydefect 0.10.1 for the correction", "known_error": "This sort of defect wasn't checked systematically, but donors' levels deeper than 0.1 eV were 0.3 eV from measured ones on average, and anion vacancies' 0.5 eV; those tests had no larger supercell and no relaxation in the hybrid. Any check of this hybrid's levels against measurement, here or in the notes, used r²SCAN's step from the supercell's highest filled level to the valence-band top. None was repeated with the hybrid's own step, which is used here. That step is calculated in our DFT code, and is taken to be the same in VASP."}, "notes": ["Charges from +2 to −4 were calculated, in a supercell of 48 atoms whose images lie 10.4 Å apart. There, at one mean-value k-point, away from Γ, VASP relaxed 23 defect structures with PBEsol, and then, with r²SCAN, the best at each charge that the defect held. A relaxation stops, often at its first step in the second functional, once it is predicted to gain under 4 meV more in the first or 8 meV in the second, and that gain is counted. One that runs out of steps may have up to 50 meV left. The size correction (after Kumagai and Oba) uses a static permittivity of 11.7 to 12.3 by axis. Across a direct gap of only 0.32 eV that permittivity may be too large, and so the correction too small.", "Where Cu has a partly filled d or f shell, its levels are less sure, since its starting structures and spins come from semilocal functionals, and a hybrid too can misplace such a shell.", "Each charge's spin was chosen at a k-point that splits degenerate levels, and in PBEsol unless another came close there, so a higher one may be the true one. Only the nearest neighbours are listed, so longer bonds may be left out.", "The remaining notes are on the crystal's structure and ground state.", "r²SCAN puts Cu's and Ag's filled d levels too high, so such a compound's gap is typically 0.6 to 1.1 eV too narrow, and can close."], "caution": "Some of these results are doubtful; see the notes after them.", "values": {"host_band_gap_eV": 1.23, "stable_charges": [0, -1, -2], "transition_levels": [{"charges": "0/-1", "above_valence_band_eV": null, "below_conduction_band_eV": null}, {"charges": "-1/-2", "above_valence_band_eV": 0.82, "below_conduction_band_eV": 0.41}], "capture_of_a_carrier": {"charge_before": -2, "captures": "hole", "zero_phonon_line_eV": 0.82, "relaxation_energy_eV": 0.09, "mean_phonon_energy_meV": null, "huang_rhys_factor": null, "classical_barrier_to_nonradiative_capture_eV": null, "emission_peak_if_radiative_eV": 0.74, "emission_width_at_300_K_eV": 0.16}}, "structure": {"cell": {"a": 3.932, "c": 5.49}, "sites": [["Cu", "1a", 0, 0, 0], ["In", "1c", 0.5, 0.5, 0.5], ["S", "2g", 0, 0.5, 0.2222]], "relaxed_in": "r²SCAN", "starting_structure": "a calculated one from the Open Quantum Materials Database"}, "ground_state": {"method": "r²SCAN", "program": "our DFT code", "energy_above_hull_meV_per_atom": 0, "magnetic_order": "none"}, "notes_on_the_results": {"notes": ["VASP then relaxed the perfect cell and five of the defect's structures in HSE06, on the same lattice. The perfect cell's atoms moved by up to 0.04 Å, which gained 0.12 eV, and the defect's structures were given the same moves beforehand. The valence-band top is the perfect cell's highest level, moved by HSE06's own step from its k-point to the true top. The gap of 1.23 eV is HSE06's by our DFT code on r²SCAN's structure, plus the 0.11 eV by which relaxing widened it in the crystal's own cell. The step from the perfect cell's highest filled level to the valence-band top is 0.12 eV, by two HSE06 runs in our DFT code: the relaxed perfect supercell at its one k-point, and the crystal's own cell on a k-mesh, with its atoms given that part of the supercell's moves which keeps the crystal's symmetry. Having only one k-point shifts that level, usually downwards through the exact exchange, and counting the step from it cancels that error.", "A carrier that is widely spread in r²SCAN isn't shown to be localised in the hybrid. In so small a cell its exchange with itself and the size correction then make its level too deep, so that isn't settled. In our tests such acceptors came out 0.15 to 0.35 eV deeper than measured.", "With r²SCAN, VASP also relaxed the states that are stable or nearly so in a larger supercell, of 96 atoms whose images lie 13.5 Å apart, and corrected them likewise. That changed their energies by −0.05 eV at +1, +0.03 eV at 0, +0.03 eV at −1 and −0.03 eV at −2. HSE06 wasn't run in that cell, and its energies at those charges are given the same changes.", "As the Fermi level rises through the gap, the defect's charge goes from 0 to −1, then −2. (0/−1) isn't settled, and came out 0.31 eV above the valence-band top and 0.92 eV below the conduction-band bottom. (−1/−2) lies 0.82 eV above the valence-band top and 0.41 eV below the conduction-band bottom. No positive state was found to be stable in the gap (though the crossing (+2/0) lies only 0.26 eV inside the valence band).", "Counting from the valence-band top, the study from r²SCAN's energies, in HSE06's gap of 1.12 eV on r²SCAN's structure, has (0/−1) at 0.12 eV. Not all of that study's levels are settled.", "At a charge of −2, it has 4 S at 2.33 Å, where In had 4 S at 2.47 Å. At a charge of −1, with one unpaired electron and 30% of the atoms' spin on one Cu, it has 4 S at 2.32 Å, where In had 4 S at 2.47 Å. At a charge of 0, with two unpaired electrons, it has 4 S at 2.32 Å, where In had 4 S at 2.47 Å.", "In HSE06 some of the charge is in a band at a charge of +1, so that state is left out.", "The defect's own relaxation in HSE06 gained 0.02 eV at +2, 0.03 eV at 0, 0.03 eV at −1 and 0.04 eV at −2.", "At a charge of −2 the defect can capture a hole from the valence-band top, which frees 0.82 eV. The atoms then move, and give 0.09 eV to phonons, so the emission peaks at 0.74 eV. Of that relaxation, 0.06 eV is the correction for the cell's size, mostly for the ions' polarisation beyond it. The motion and its forces are only those within the cell. They relax too little within the cell for the phonons' energy to be told from noise, but by a classical estimate the band is 0.16 eV wide at half its height at 300 K. As it came, that energy is 34 meV, for a Huang–Rhys factor of 2.6, which is only for information. The two states' parabolas cross 1.5 eV up, which is the classical barrier to capture without light. Any error in HSE06's gap passes into these energies. With so little relaxation the barrier can't be told from noise either. In our one test, HSE06 put the emission of C in GaN 0.6 eV too low.", "These further numbers aren't settled. A state at a charge of +1 isn't counted, since some of the charge is in a band. If it is counted, then by HSE06's own states, at +2, +1, 0, −1 and −2, (+1/0) lies 0.01 eV above the valence-band top. The energy of so spread a hole depends on the cell. At its one k-point, the perfect crystal's highest filled level lies 0.12 eV below the valence-band top, and the hole gains up to 0.13 eV by exchange with itself.", "Another form of this crystal is 1 meV per atom lower, so this one may be unstable to a distortion that this supercell can't hold."]}, "run_times": {"this_property": ["Our DFT code, r²SCAN single point (4 atoms, 96 k-points): 11 s on 4 vCPUs (AMD EPYC 7R43).", "Our DFT code, HSE06 single point with band energies (4 atoms, 245 k-points, bands at 4 k-points): 37 s on 16 vCPUs (AMD EPYC).", "Our DFT code, r²SCAN single point with band energies (4 atoms, 216 k-points, bands at 4 k-points): 7 s on 4 vCPUs (AMD EPYC).", "Our DFT code, r²SCAN DFPT Γ-point phonons, permittivity and Born charges with their ground state (4 atoms, 490 k-points, 5,415-point k-mesh for the density and further k-points of its own for the field's response): 2.0 min on 4 vCPUs (Intel Xeon Platinum 8488C).", "pydefect, finite-size charge corrections, 32 runs: 2 to 4 s each on 4 vCPUs, summing to 77 s.", "Our DFT code, HSE06 single point of the perfect supercell for the step to the valence-band top (48 atoms, 1 k-point): 19 s on 16 vCPUs (Intel Xeon).", "Our DFT code, HSE06 single point with band edges, on the relaxed atoms, for the step to the valence-band top (4 atoms, 245 k-points): 12 s on 16 vCPUs (Intel Xeon).", "Our DFT code, HSE06 single point with band edges for the step to the valence-band top (4 atoms, 245 k-points): 5 s on 16 vCPUs (Intel Xeon).", "Its runs, timed or not, include those on the perfect crystal, and the semilocal search for the defect's structures."]}}